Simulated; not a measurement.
{"formula": "V2WAl", "space_group": "P4/mmm", "property": "electric field gradients and quadrupole couplings", "method": {"name": "r²SCAN", "program": "dft", "known_error": "In our tests on 74 crystals, none a known magnet or with a U, 83 quadrupole couplings lay typically 10% from the measured ones, but small ones can be far off, and in four salts with nearly degenerate d orbitals Fe's Mössbauer splittings were mostly 1.6 to 3 times too large."}, "notes": ["The gradients are for atoms at rest. Vzz is the tensor's principal value of largest size. A coupling is the size of eQVzz/h, for the isotope's tabulated quadrupole moment Q (Stone, IAEA, INDC(NDS)-0833, 2021).", "Spin–orbit coupling is left out, which can move the gradients at and beside W. In our tests it moved some heavy elements' by next to nothing, and Bi's in Bi₂Se₃ by over half.", "We haven't compared a gradient at W with measurement, so the known error doesn't cover it.", "The gradients are those of the magnetic state, whose order, uneven filling of the orbitals or slight distortion can give a site a gradient or an asymmetry that the structure's symmetry forbids. Where it makes a site's atoms differ, the largest is given. An NQR line leaves out the hyperfine field of that order, which would split it.", "The remaining notes are on the crystal's structure and ground state.", "r²SCAN can give a metal moments that are too large, or that the real one lacks, and can choose the wrong order."], "caution": "Some of these results are doubtful; see the notes after them.", "structure": {"cell": {"a": 3.148, "c": 5.883}, "sites": [["V", "2g", 0, 0, 0.2432], ["W", "1c", 0.5, 0.5, 0], ["Al", "1d", 0.5, 0.5, 0.5]], "relaxed_in": "r²SCAN", "starting_structure": "a calculated one from the Alexandria database"}, "values": {"sites": {"V": {"Vzz_1e21_V_per_m2": -3.0, "asymmetry": 0.0, "isotope": "51V", "quadrupole_coupling_size_MHz": 3.77, "highest_NQR_line_MHz": 0.808}, "W": {"Vzz_1e21_V_per_m2": 15.0, "asymmetry": 0.0}, "Al": {"Vzz_1e21_V_per_m2": -1.23, "asymmetry": 0.0, "Vzz_axis": "along c (towards a neighbouring W)", "isotope": "27Al", "quadrupole_coupling_size_MHz": 4.36, "highest_NQR_line_MHz": 1.31}}}, "ground_state": {"method": "r²SCAN", "program": "dft", "energy_above_hull_meV_per_atom": 59, "magnetic_order": "antiferromagnetic"}, "notes_on_the_results": {"notes": ["By Löwdin's projections, Al's p orbital along the axis of Vzz holds 0.95 electrons, and the two across it 0.85 each on average. These counts move charge from anions to cations, so they compare only between sites with like neighbours, and to about 0.03 electron. In our tests an imbalance of under 0.2 electron followed the gradient poorly.", "At V and W, a coarser mesh of k-points may change the gradient by up to a quarter, or by 0.04 × 10²¹ V/m² where it is small."]}, "run_times": {"this_property": ["r²SCAN single point with electric field gradients, 2 runs (4 atoms, spin-polarised): 44 s (6,480 k-points) and 1.7 min (16,848 k-points) on 16 vCPUs (AMD EPYC).", "r²SCAN single point (4 atoms, 3,584 k-points, spin-polarised): 97 s on 4 vCPUs (AMD EPYC).", "Together these used 46 vCPU-minutes."]}}